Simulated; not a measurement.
{"formula": "Ca5PdGa2", "space_group": "I4/mcm", "property": "relaxed structure and formation energy", "method": {"name": "r²SCAN", "program": "dft", "known_error": "On alloys and other crystals with few anions or none in our tests, it missed measured formation enthalpies by 0.05 eV per atom and volumes by 1.5% on average. Its competing phases and elements may have used any of our builds. Put on one zero, their energies agreed within 0.13 meV per atom in nine of ten, but about one magnetic run in fifty ended in another state."}, "notes": ["A learned potential took the relaxation's first steps, and DFT finished it. No distortion of lower symmetry was looked for, except any that an order of spins or orbitals brings, so the crystal may be unstable against one.", "The hull is built from a list of measured and predicted phases of these elements, in the same method. Most of those were relaxed by a learned potential and then loosely by DFT, which in a few left the potential's cell as it was.", "In our tests the cohesive energies of 22 transition metals missed by 0.4 eV per atom on average, and a compound carries its elements' errors in proportion.", "The states at the Fermi level are averaged over about 0.1 eV.", "A label such as Ca1 counts that element's sites, in the structure's order.", "The formation energy is relative to fcc Ca, fcc Pd (ferromagnetic in r²SCAN, unlike the real metal; the moments lower that metal by about 10 meV per Pd atom) and α-Ga.", "Our list of phases has no other structure of this formula, so none was compared."], "values": {"formation_energy_eV_per_atom": -0.439, "energy_above_hull_meV_per_atom": 61, "cohesive_energy_eV_per_atom": 2.96, "band_gap_eV": 0.0, "states_at_fermi_level_per_eV_per_atom": 0.65, "unenhanced_sommerfeld_coefficient_mJ_per_K2_per_mol_of_atoms": 1.53, "density_g_per_cm3": 3.31, "volume_Å3_per_atom": 28.0, "magnetic_order": "none", "dimensions_of_bonding": 3, "is_polar": false, "nearest_neighbours_Å": {"Ga–Ga": 2.51, "Ca–Ga": 3.14, "Ca–Pd": 3.27}, "neighbours": {"Ca1": "4 Ga at 3.15 Å, 8 Ca at 3.59 Å and 2 Pd at 3.67 Å", "Ca2": "3 Ga (2 at 3.14 and 1 at 3.17 Å), 2 Pd at 3.27 Å and 4 Ca (1 at 3.48, 2 at 3.59 and 1 at 3.87 Å)", "Pd": "10 Ca (8 at 3.27 and 2 at 3.67 Å)", "Ga": "1 Ga at 2.51 Å and 8 Ca (4 at 3.14, 2 at 3.15 and 2 at 3.17 Å)"}, "lowest_mixture_of_other_formulas": [{"formula": "Ca28Ga11", "space_group": "Imm2", "share_of_atoms": 0.536, "formation_energy_eV_per_atom": -0.362, "structure_is_from": "the Materials Project"}, {"formula": "Ca3Pd2Ga2", "space_group": "Pbcm", "share_of_atoms": 0.254, "formation_energy_eV_per_atom": -0.744, "structure_is_from": "the Materials Project"}, {"formula": "Ca5Pd2Ga", "space_group": "I4/mcm", "share_of_atoms": 0.21, "formation_energy_eV_per_atom": -0.56, "structure_is_from": "Alexandria"}], "energy_above_that_mixture_meV_per_atom": 61}, "structure": {"cell": {"a": 7.814, "c": 14.674}, "sites": [["Ca", "4c", 0, 0, 0], ["Ca", "16l", 0.1749, 0.6749, 0.1457], ["Pd", "4a", 0, 0, 0.25], ["Ga", "8h", 0.3862, 0.8862, 0]], "relaxed_in": "r²SCAN", "before_relaxation": {"source": "a calculated one from the Alexandria database", "space_group": "I4/mcm", "cell": {"a": 7.682, "c": 15.314}, "sites": [["Ca", "4c", 0, 0, 0], ["Ca", "16l", 0.1743, 0.6743, 0.1484], ["Pd", "4a", 0, 0, 0.25], ["Ga", "8h", 0.3831, 0.8831, 0]]}}, "notes_on_the_results": {"notes": ["No lower state came from starting with parallel or opposed spins."]}, "run_times": {"relaxation_and_ground_state": ["The learned potential PET-MAD, first guess at the structure, which DFT may not use (16 atoms): 13 s on 4 vCPUs (AMD EPYC).", "r²SCAN single point, 7 runs (16 atoms): from 14 s (75 k-points, light settings) to 45 s (3×3×3 k-mesh, spin-polarised) on 4 vCPUs (Intel Xeon), summing to 3.6 min.", "r²SCAN single point, 4 runs (spin-polarised, light settings): from 22 s (16 atoms, 75 k-points) to 78 s (32 atoms, 64 k-points) on 16 vCPUs (Intel Xeon), summing to 2.7 min.", "r²SCAN relaxation (16 atoms, 5×5×5 k-mesh, 5 steps): 15 s on 16 vCPUs (Intel Xeon).", "r²SCAN single point with band energies (16 atoms, 5×5×5 k-mesh, bands at 61 k-points): 10 s on 16 vCPUs (AMD EPYC).", "Together these used 65 vCPU-minutes."]}}